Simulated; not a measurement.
{"formula": "YTaO4", "space_group": "P2/c", "property": "each d shell's own U and V, and the gap and moments with them", "method": {"name": "linear response for U and V in r²SCAN, starting from the crystal as relaxed in r²SCAN", "program": "dft", "settings": {"element": "Ta"}, "run_in": "r²SCAN+U+V", "as_run": ["The DFT code calculated U and V by linear response in r²SCAN, without spin and with no atom moved, and repeated that until they were self-consistent."], "by_quantity": ["band gap: r²SCAN with its own U and V"], "in_general": "U, the repulsion within a d shell, and V, that with the ligands' p shells, come from their occupations' response to shifted levels, self-consistently in r²SCAN, on the ground state's structure and magnetic order. A U belongs to its functional and orbitals, here the 2+ ions'. Gaps missed measured ones by 0.4 eV on average in chlorides, bromides and chalcogenides, and 1 in oxides. MnF₂'s is over 3 eV too narrow. The DFT code calculates the states, their responses and each U and V. Our own scripts take means, gaps and orbitals' shares from its outputs, and the middle of any V that it gives only as a range.", "caveats": ["U and V are calculated, but the orbitals on which they act were chosen here partly for giving gaps nearer to some measured ones, perhaps including this crystal's."]}, "notes": ["The DFT code calculated U and V by linear response in r²SCAN, without spin and with no atom moved, and repeated that until they were self-consistent."], "values": {"mean_U_by_linear_response_in_r²SCAN_in_eV": 3.3, "mean_V_to_the_ligands_by_linear_response_in_r²SCAN_in_eV": 0.84, "band_gap_by_r²SCAN+U+V_in_eV": 5.38, "band_gap_by_r²SCAN+U_with_its_own_U_and_no_V_in_eV": 5.09, "largest_moment_of_an_atom_by_r²SCAN+U+V_in_μB": 0}, "structure": {"cell": {"a": 5.115, "b": 5.459, "c": 5.305, "beta": 96.46}, "sites": [["Y", "2e", 0, 0.234, 0.25], ["Ta", "2f", 0.5, 0.6947, 0.25], ["O", "4g", 0.2512, 0.0841, 0.5994], ["O", "4g", 0.2683, 0.4367, 0.9925]], "relaxed_in": "r²SCAN", "starting_structure": "a measured one from the Crystallography Open Database"}, "notes_on_the_results": {"notes": ["U: Ta 3.30 and Y 2.88 eV. V: Ta–O 0.94 eV at 1.87 Å and 0.68 eV at 2.21 Å, with 0.91 eV at lengths between; Y–O 0.84 eV at 2.29 Å and 0.66 eV at 2.52 Å, with 0.88 eV at lengths between.", "Raising the d levels of one Ta atom drives electrons out of its shell at 0.318 per eV with the potential held, and at 0.159 once the other electrons have responded. U is roughly the difference of those two rates' reciprocals.", "Occupations of the natural d orbitals, out of 1: Ta, 2.62 electrons, 0.33, 0.31, 0.23 × 2, 0.21 of each spin; Y, 1.14 electrons, 0.15 × 2, 0.12, 0.09, 0.07 of each spin.", "Band gap: U and V give 5.38 eV, the same U alone gives 5.09 eV, and plain r²SCAN gives 4.58 eV.", "Within 0.3 eV of the k-mesh's band edges, the valence band is 96% O p, and the conduction band 76% Ta d, 11% O p and 10% Y d. Here d is counted on the 2+ ions' orbitals."]}, "run_times": {"this_calculation": ["r²SCAN+U+V self-consistent Hubbard parameters by DFPT with ground states and bands (12 atoms, 3×3×3 k-mesh, 4-point q-mesh): 3.0 min on 16 vCPUs (Intel Xeon)."]}}